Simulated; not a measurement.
{"formula": "MnS2", "space_group": "Pa-3", "property": "relaxed structure and ground state", "method": {"name": "vdW-DF3-opt2", "program": "VASP 6.6.1", "in_general": "The crystal is relaxed with density functional theory in VASP, a plane-wave PAW code, using vdW-DF3-opt2, a nonlocal van der Waals functional, with spin. DFT starts from a learned potential's guess (PET-MAD or PET-OMat) where that lies near the starting structure, and from the starting structure too where the guess goes far. A few collinear magnetic orders are tried wherever a moment survives, and the relaxation keeps the starting symmetry unless such an order lowers it. All this is at 0 K, for perfectly ordered crystals, without zero-point energy, spin–orbit coupling or a Hubbard U. VASP gives the energies, forces and stresses, and our own optimiser moves the atoms and the cell, with the stress corrected for the finite cutoff.", "caveats": ["This functional's exchange is a GGA's, which makes a magnetic insulator's gap far too narrow, or closes it. In our test rev-vdW-DF2 gave NiCl₂ 1.0 eV, where HSE06 gave 4.2.", "The ground state's runs didn't search the filling of the open d or f shell, so a state of lower energy, perhaps with a gap, may have been missed."]}, "notes": ["This functional's exchange is a GGA's, which makes a magnetic insulator's gap far too narrow, or closes it. In our test rev-vdW-DF2 gave NiCl₂ 1.0 eV, where HSE06 gave 4.2."], "values": {"volume_Å3_per_atom": 13.81, "density_g_per_cm3": 4.77, "formation_energy_eV_per_atom": -0.603, "band_gap_eV": 0.0, "magnetic_order": "ferromagnetic", "net_spin_moment_μB_per_formula_unit": 1.0, "largest_atomic_spin_moment_μB": 1.04}, "structure": {"cell": {"a": 5.493}, "sites": [["Mn", "4a", 0, 0, 0], ["S", "8c", 0.38, 0.38, 0.38]], "relaxed_in": "vdW-DF3-opt2", "starting_structure": "a measured one from the Crystallography Open Database", "before_relaxation": {"space_group": "Pa-3", "cell": {"a": 6.097}, "sites": [["Mn", "4a", 0, 0, 0], ["S", "8c", 0.4012, 0.4012, 0.4012]]}}, "measured": ["The calculation began from the structure of COD 9008044 (Zeitschrift fur Kristallographie 89 182 1934)."], "notes_on_the_results": {"notes": ["Relaxed MnS₂: space group Pa-3, 12 atoms in the primitive cell, 13.81 Å³ per atom, 4.77 g/cm³", "Neighbours: Mn has 6 S at 2.29 Å [MnS₆ octahedron, angles 85 to 95°]. S has 1 S at 2.28 Å and 3 Mn at 2.29 Å. The shortest Mn–Mn distance is 3.88 Å.", "Formation energy: −0.603 eV per atom, from antiferromagnetic fcc Mn (space group Fm-3m, not its usual form) and orthorhombic S₈ (space group Fddd).", "Magnetism: ferromagnetic, with a net moment of 1.00 μB per formula unit (μ₀M = 0.282 T). The moments within atomic spheres, whose radii are about 0.4 of each atom's shortest bond and so grow with it, are Mn 1.04, S −0.06 μB.", "This is the lowest state found from 18 collinear starts. On the structure relaxed from parallel spins, rougher runs with fewer k-points give the states these energies in meV per Mn, by the share of Mn–Mn pairs that are opposed: parallel, 0; 2/3 at 3.88 Å and none at 5.49 Å, +9.6; 1/4 at 3.88 Å and half at 5.49 Å, +10.4; 1/3 at 3.88 Å and 1/3 at 5.49 Å, +11.6. With each relaxed and with the full k-points, the best other state lies 6.9 meV per Mn higher. The list leaves out further states, from +12.3 up.", "The Mn ions lie on a symmetry axis with their d level partly filled, and no run started from a Jahn–Teller distortion that alternates from ion to ion. So vdW-DF3-opt2 could have missed a gap that needs such a distortion, or an order of the orbitals or charges.", "Band gap (vdW-DF3-opt2): none, as the valence and conduction bands overlap, by at least 0.19 eV. The density of states at the Fermi level, averaged over about 0.1 eV, is 0.25 per eV per atom. Its spin polarisation is 95%, in favour of the minority spin. It isn't a half-metal: the majority spin has a gap of 0.42 eV, but the Fermi level lies 0.23 eV above it."]}, "run_times": {"this_calculation": ["The learned potential PET-OMat, first guess at the structure, which DFT may not use (12 atoms): 10 s on 4 vCPUs (Intel Xeon).", "VASP, vdW-DF3-opt2 single point, 12 runs (12 atoms): from 30 s (128 k-points, light settings) to 19 min (128 k-points, spin-polarised, light settings) on 16 vCPUs, summing to 42 min.", "VASP, vdW-DF3-opt2 single point, 14 runs (spin-polarised): from 2.3 min (24 atoms, 64 k-points, light settings) to 17 min (24 atoms, 216 k-points) on 32 vCPUs, summing to 90 min.", "The learned potential PET-OMat, finite-difference Hessian to precondition DFT's relaxation, 8 runs: from 9 s (12 atoms) to 14 s (48 atoms) on 4 vCPUs (Intel Xeon), summing to 85 s.", "VASP, vdW-DF3-opt2 relaxation, 3 runs (12 atoms, spin-polarised): from 3.4 min (128 k-points, 3 steps) to 16 min (5×5×5 k-mesh, 10 steps) on 16 vCPUs (AMD EPYC), summing to 27 min.", "VASP, vdW-DF3-opt2 relaxation, 5 runs (spin-polarised): from 12 min (24 atoms, 64 k-points, 3 steps) to 43 min (24 atoms, 24 k-points, 18 steps) on 32 vCPUs, summing to 2.0 h.", "VASP, vdW-DF3-opt2 single point with band energies (12 atoms, 432 k-points, bands at 241 k-points, spin-polarised): 10 min on 16 vCPUs (AMD EPYC).", "Together these used 132 vCPU-hours."]}}